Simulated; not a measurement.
{"formula": "Rb3SbSe4", "space_group": "Pnma", "property": "refractive index and optical absorption", "method": {"name": "r²SCAN+rVV10 by independent particles, moved to HSE06's gap, without excitons, local fields, phonons or spin–orbit coupling", "program": "dft", "known_error": "In our tests on 54 crystals with direct gaps over 1.2 eV, it missed the refractive index measured below the gap by 3% on average, while Abbe numbers were about a quarter too high, and absorption near the edge was often only half the measured."}, "notes": ["Local fields, which are strong in a molecule or a molecular ion, would lower the index most along its bonds, and can halve the birefringence. If p, d or f levels of Sb form a band edge, spin–orbit coupling mixes them, which can brighten a weak or forbidden transition, though not one that parity forbids, and can shrink the spread between polarisations.", "The onsets share the error of HSE06's gap. In our tests on 150 semiconductors to which it gave 1 to 4 eV, HSE06 missed the measured gap by 0.3 eV on average, and was up to about 1 eV too narrow in ionic ones.", "The remaining notes are on the crystal's structure and ground state.", "The gap in r²SCAN+rVV10 is typically 20 to 30% too narrow, by our tests."], "structure": {"cell": {"a": 9.85, "b": 11.433, "c": 10.134}, "sites": [["Rb", "4c", 0.1382, 0.25, 0.0884], ["Rb", "8d", 0.0587, 0.5441, 0.3028], ["Sb", "4c", 0.2213, 0.25, 0.5221], ["Se", "4c", -0.0046, 0.25, 0.4099], ["Se", "4c", 0.1847, 0.25, 0.764], ["Se", "8d", 0.1521, 0.5698, 0.9639]], "relaxed_in": "r²SCAN+rVV10", "starting_structure": "a calculated one from the Materials Project"}, "values": {"refractive_index_at_long_wavelengths": 2.14, "electronic_permittivity": 4.58, "refractive_index_at_589_nm": 2.33, "refractive_index_at_589_nm_by_polarisation": {"along a": 2.4, "along b": 2.37, "along c": 2.22}, "birefringence_at_long_wavelengths": 0.091, "birefringence_at_589_nm": 0.18, "abbe_number": null, "onset_of_direct_absorption_at_1_per_μm_eV": 2.63, "onset_above_band_gap_eV": 0.25, "onset_of_direct_absorption_at_10_per_μm_eV": 2.8, "direct_absorption_at_589_nm_per_μm": 0, "efficiency_of_an_ideal_solar_cell_0.5_μm_thick_by_direct_absorption_percent": 9.4}, "ground_state": {"method": "r²SCAN+rVV10", "program": "dft", "energy_above_hull_meV_per_atom": 0, "magnetic_order": "none"}, "notes_on_the_results": {"notes": ["Every transition is moved up by 0.59 eV, which makes the least direct gap 2.38 eV, as in HSE06. That is also its band gap.", "The transition across r²SCAN+rVV10's least direct gap, at Γ, is weak: its Kane energy 2|p|²/m is 0.02 eV, as a mean over polarisations (0.00 along a, 0.07 along b and 0.00 along c). The first transition at that point whose mean Kane energy is 1 eV or more lies 0.23 eV higher.", "Some polarisation reaches 1 per μm at 2.61 eV, and at 2.73 eV all of them do, a spread of 0.13 eV. By axis, it is first reached at 2.61 eV along a, 2.65 eV along b and 2.73 eV along c.", "Up to 9 eV, the mean ε₂, smoothed by 0.1 eV, has peaks of 3.8 at 3.1 eV, 6.4 at 5.9 eV and 5.9 at 8.0 eV.", "The mean index rises by 0.2974 from 656 to 486 nm, for an Abbe number of 4.5, which doesn't count, since the crystal absorbs at or near those wavelengths.", "Sunlight (AM1.5G) offers 7.8 mA/cm² above the band gap of 2.38 eV, of which a film 500 nm thick on a mirror, with no reflection at its front, absorbs 4.9. With only the radiative loss of a perfect absorber with that gap, a film's efficiency would be 9.4%."]}, "run_times": {"this_property": ["HSE06 single point with band energies (32 atoms, 4 k-points, bands at 5 k-points): 39 s on 32 vCPUs (AMD EPYC).", "r²SCAN+rVV10 single point with independent-particle optics (32 atoms, 3×3×3 k-mesh, 405 bands, k·p interpolation between the k-points): 72 s on 16 vCPUs (AMD EPYC).", "r²SCAN+rVV10 single point with independent-particle optics (32 atoms, 3×3×3 k-mesh, 1 k-point for the optics, 65 empty bands): 50 s on 16 vCPUs (AMD EPYC).", "Together these used 53 vCPU-minutes."]}}